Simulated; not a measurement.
{"step": "CH3NCCH2* → CH3NC* + CH2*", "face": "MnP-type RhSi(011)", "about": "Part of a network of reactions for the thermal atomic layer deposition of RhSi on itself. The slab was cut from the crystal at rev-vdW-DF2's lattice (a = 5.570, b = 3.107, c = 6.393 Å), and is 7.0 Å thick, with its lowest 50% of atoms held and Si outermost. In rev-vdW-DF2 it had the lowest surface energy of 38 endings of 9 low-index faces that aren't polar, each in its smallest cell, at chemical potentials midway between those of the film's equilibria with its two neighbouring solids. In rev-vdW-DF2's tests of this slab with Cl, CO and an adatom, a finer k-mesh than the energies' moved an energy of adsorption by up to 0.02 eV (1.2%), and more held layers by 0.05 eV (3.8%), where the percentages are of those energies' mean size. The film is taken to be this form of the crystal, though it may grow in another, or be amorphous.", "method": "Plane-wave PAW DFT in our DFT code. rev-vdW-DF2 made the structures and vibrations, from starts that learned potentials proposed, and r²SCAN+rVV10, optB88-vdW and RPBE are single points on those structures. optB88-vdW is close kin to rev-vdW-DF2, so their agreement shows little, and RPBE has no dispersion, so it binds large fragments too weakly. A star marks what is adsorbed. Each fragment is alone in its cell on a clean face, where a film that grows is crowded and rough. Energies are electronic, with no zero-point energy unless they say so. The slab is Rh48Si48, with its lowest 48 atoms held, in a cell of 1.58 nm² by 25 Å, with a dipole correction. Its k-mesh is 2×2 shifted for structures and 2×2 shifted for energies, which are extrapolated from a Gaussian smearing of 0.2 eV. Each energy had a search for lower electronic states. rev-vdW-DF2's also tested for a magnet, and the other methods have spin only where it found one. Wavenumbers are with the slab held still, so by the reduced mass the stretch of a bond to one of its atoms is too low, by up to about half where that atom is much the lighter. Reactants and products are each at their lowest found, and apart, from runs that aren't among those timed here. Free molecules and solids were relaxed in rev-vdW-DF2 too, in cells and meshes of their own, and each method has one cutoff for them and the slab. Atoms count as bonded within 1.22 times the sum of their covalent radii plus 0.1 Å, and hollows of different stacking aren't told apart.", "search": "The learned potential PET-MAD began 18 scans and 40 guesses with the bonds half made, and refined the lowest, which it also tried at 24 other places. Another learned potential climbed from 32 copies of the lowest tops. DFT tried 2 of the lowest paths, and a lower one may exist. Moves between sites and conformers are taken to be faster than the step. One calculator jumped between all these structures, which is the likely cause of any warning on its trajectory's energy.", "known_errors": ["Against 15 barriers of small molecules on Ru, Rh, Ir and NiAl, derived from measurements (three are those of functionals that match molecular beams, one of them RPBE), the mean absolute error was 0.41 eV (46% of the mean size) in rev-vdW-DF2, 0.50 (55%) in r²SCAN+rVV10, 0.35 (39%) in optB88-vdW and 0.16 (18%) in RPBE. On average rev-vdW-DF2 put the 7 from the gas 0.56 eV (77%) too low, the 5 splittings on the surface 0.29 eV (31%) too low and the 3 recombinations 0.28 eV (22%) too high. In rev-vdW-DF2, 29 differences between them of over 0.2 eV (0.87 on average) were 58% off, and 86% had the right sign. So rev-vdW-DF2 missed our pass mark (0.2 eV and 25%, with differences under 50% off and 85% right in sign). RPBE met it. Trends between faces are barely tested. No measured case had a halogen, a precursor or a large ligand, or was on Mo or a silicide.", "A random 162 steps were searched again on PET-MAD alone, about three times as hard and from another seed. In rev-vdW-DF2 its top was over 0.1 eV lower (about 14% of a typical barrier) in 24, and that much higher in 11. Only 10 of the lower ones were converged saddles that lead to the products, and those were at most 0.5 eV lower.", "As a test of the program alone, VASP made r²SCAN+rVV10 single points on the same structures for 1099 steps of smaller fragments without spin. Its barriers differed from our DFT code's by a mean 0.004 eV (0.6% of their mean size), and by at most 0.03."], "outcome": "The top is a saddle that was converged on DFT's forces, with a negative curvature along its mode. DFT relaxations from its two sides gave the structures before and after it. Those could stop at 0.05 eV/Å, so either may be a shelf and no true minimum.", "top_above_the_reactants_eV": {"rev-vdW-DF2": 1.29, "r²SCAN+rVV10": 1.51, "optB88-vdW": 1.27, "RPBE": 1.4, "range": "0.24 eV, 18% of their mean size (0.24 eV without RPBE)"}, "top_above_the_free_molecule_eV": {"rev-vdW-DF2": -0.97, "r²SCAN+rVV10": -1.04, "optB88-vdW": -0.91, "RPBE": 0.16, "range": "1.20 eV, 156% of their mean size (0.13 eV without RPBE)", "signs": "differ, but only by RPBE's"}, "reaction_energy_eV": {"rev-vdW-DF2": 0.86, "r²SCAN+rVV10": 1.03, "optB88-vdW": 0.79, "RPBE": 0.92, "range": "0.24 eV, 27% of their mean size (0.24 eV without RPBE)", "signs": "agree"}, "rates": {"about": "By transition-state theory, at kT/h over the highest in free energy of the top and the two sides, with no tunnelling, diffusion or count of equivalent paths. Where two fragments meet, a constant is per site, and is to be multiplied by both coverages. The adsorbate's atoms vibrate harmonically on a rigid slab, with imaginary modes and those under 50 cm⁻¹ raised to that, which understates the entropy of what is loosely bound.", "°C": [200, 300, 400], "forward": {"rev-vdW-DF2_zero_point_change_to_the_top_eV": -0.08, "rev-vdW-DF2_prefactor_over_the_top_at_300_°C_per_s": "8.6e+12", "log10_rate_constant_per_s": {"rev-vdW-DF2": [0.0, 2.3, 4.0], "r²SCAN+rVV10": [-2.3, 0.4, 2.3], "optB88-vdW": [0.2, 2.5, 4.1], "RPBE": [-1.2, 1.3, 3.1], "range": [2.5, 2.1, 1.8], "range_without_RPBE": [2.5, 2.1, 1.8]}}, "backward": {"rev-vdW-DF2_zero_point_change_to_the_top_eV": -0.01, "rev-vdW-DF2_prefactor_over_the_top_at_300_°C_per_s": "4.0e+12", "log10_rate_constant_per_s": {"rev-vdW-DF2": [8.1, 8.9, 9.5], "r²SCAN+rVV10": [7.6, 8.5, 9.1], "optB88-vdW": [7.6, 8.5, 9.1], "RPBE": [7.6, 8.5, 9.1], "range": [0.5, 0.4, 0.4], "range_without_RPBE": [0.5, 0.4, 0.4]}}, "from_the_gas": {"about": "Of an ideal gas that is trapped at every collision, and then either leaves or takes this step, on 15 sites a nm².", "collisions_per_site_and_s_at_10_Pa": [11000.0, 9900.0, 9100.0], "log10_chance_per_collision": {"rev-vdW-DF2": [0.0, 0.0, 0.0], "r²SCAN+rVV10": [0.0, 0.0, 0.0], "optB88-vdW": [0.0, 0.0, 0.0], "RPBE": [-7.7, -7.3, -7.0], "range": [7.7, 7.3, 7.0], "range_without_RPBE": [0.0, 0.0, 0.0]}}}, "in_rev-vdW-DF2": {"apart": {"CH3NCCH2*": "C to 1 Si; C to 1 Rh and 2 Si; N to 1 Si", "CH2*": "C to 1 Rh and 1 Si", "CH3NC*": "C to 2 Rh and 1 Si; N to 1 Si"}, "along_the_path": {"before": {"eV_against_the_top_on_the_structures_mesh": -1.23, "parting_C1–C4_Å": 1.41, "bonded": "C to 1 Rh (×2); N to 1 Si"}, "top": {"eV_against_the_top_on_the_structures_mesh": 0.0, "parting_C1–C4_Å": 2.01, "bonded": "C to 1 Rh and 1 Si; C to 2 Rh; N to 1 Si"}, "after": {"eV_against_the_top_on_the_structures_mesh": -0.42, "parting_C1–C4_Å": 2.85, "bonded": "C to 1 Rh and 1 Si; C to 2 Rh and 1 Si; N to 1 Si"}}, "at_the_top": {"bonds_to_the_slab_Å": {"C1–Si(s)": [1.96], "C1–Rh(s)": [2.25], "C4–Rh(s)": [2.04, 2.04], "N5–Si(s)": [1.91]}, "own_bonds_Å": {"C1–H2": 1.09, "C1–H3": 1.1, "C4–N5": 1.32, "N5–C6": 1.46, "C6–H7": 1.1, "C6–H8": 1.1, "C6–H9": 1.1}, "bader_charge_e": -1.26, "bader_charges_e": {"C1": -0.71, "H2": 0.04, "H3": 0.07, "C4": 0.32, "N5": -1.38, "C6": 0.32, "H7": 0.03, "H8": 0.03, "H9": 0.03}, "work_function_eV": {"clean": 4.84, "with_it": 4.43}, "d_band_centre_of_the_bonded_atoms_when_clean_eV": -2.06, "largest_move_of_a_slab_atom_Å": 0.3, "wavenumbers_cm-1": "342i 92 114 170 244 270 345 366 449 514 629 697 902 913 958 1075 1124 1310 1331 1412 1430 1443 2912 2949 2991 3035 3074", "structure_Å": "C1 0.00 0.00 1.49; H2 0.07 -0.64 2.38; H3 -0.31 1.03 1.71; C4 -1.88 -0.20 0.80; N5 -2.91 -0.54 1.56; C6 -2.83 -1.51 2.65; H7 -2.18 -1.13 3.45; H8 -2.44 -2.47 2.28; H9 -3.84 -1.66 3.06; Rh(s) -0.49 -1.06 -0.43; Si(s) 1.53 0.14 0.28; Rh(s) -2.37 0.88 -0.87; Si(s) -4.28 -0.31 0.25"}}, "notes": ["No barrier was sought between the gas and its adsorbed state."], "run_times": ["a search for a fragment's poses with the learned potential PET-MAD (105 atoms): 448 s on 16 vCPUs (AMD EPYC).", "a search for a step's saddles with the learned potential PET-MAD (105 atoms): 851 s on 16 vCPUs (AMD EPYC).", "rev-vdW-DF2 search for a saddle and its ends in our DFT code, with the learned potential PET-MAD choosing the steps (105 atoms): 630 s on 16 vCPUs (AMD EPYC).", "rev-vdW-DF2 relaxation of a slab in our DFT code (96 atoms): 34 s on 16 vCPUs (AMD EPYC).", "rev-vdW-DF2 single point on a slab in our DFT code, with a search for lower electronic states, 3 runs (96 to 105 atoms): 30 to 331 s each on 16 vCPUs (AMD EPYC).", "r²SCAN+rVV10 single point on a slab in our DFT code, with a search for lower electronic states, 2 runs (96 to 105 atoms): 138 to 214 s each on 16 vCPUs (AMD EPYC).", "optB88-vdW single point on a slab in our DFT code, with a search for lower electronic states, 2 runs (96 to 105 atoms): 26 to 67 s each on 16 vCPUs (AMD EPYC, Intel Xeon).", "RPBE single point on a slab in our DFT code, with a search for lower electronic states, 2 runs (96 to 105 atoms): 19 to 99 s each on 16 vCPUs (AMD EPYC, Intel Xeon).", "searches for saddles and their ends with a learned potential, and not DFT (105 atoms): 24 s on one shared H100.", "rev-vdW-DF2 force constants of an adsorbate by finite differences in our DFT code, 2 runs (105 atoms): 1,048 to 1,067 s each on 16 vCPUs (AMD EPYC, Intel Xeon)."]}